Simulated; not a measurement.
{"subject": "Diffusion of one Ru adatom on Cu(100) with a quarter monolayer of I", "series": ["Adatoms on Cu(100) with a quarter monolayer of I, in which the adatom changes", "Ru adatoms on Cu(100), with a quarter monolayer of an adsorbate, in which the adsorbate changes"], "substrate": "The cell has Cu₈₀I₄ and one adatom, in 10.07 × 10.07 Å at 90°, and is 24.6 Å high. It was cut from the fcc crystal (a = 3.561 Å in r²SCAN+rVV10), with close-packed rows along x, and its lowest 32 atoms are held. The added element's arrangement is a chosen model, p(2×2) and begun in the fourfold hollows, and wasn't compared with others, such as mixed, clustered or misfitted ones. The clean slab was relaxed in each semilocal method, also from one random shake, which found nothing lower by over 0.02 eV. No other reconstruction was tried, whatever the real face does.", "method": {"r²SCAN+rVV10": "Plane-wave PAW in the DFT code, with a cutoff of 450 eV (the middle of a smooth one), 3 × 3 k-points centred on Γ, Gaussian smearing of 0.15 eV extrapolated to zero, and a dipole correction. Spin is collinear, with a free moment. Each site and saddle is converged to 0.03 eV/Å on DFT's own forces, and each saddle's DFT curvature along its path is negative or nearly zero, unless a doubt says otherwise. Forces had an SCF tolerance of 1e-6 eV an atom, which is looser than the default. Each energy had the default, and the program's search for lower electronic states.", "PBEsol": "Converged in the same way at its own lattice constant (+0.1%), with a cutoff of 420 eV. Its points began at r²SCAN+rVV10's, and it had no search of its own for other sites or paths.", "RPBE": "Converged in the same way at its own lattice constant (+3.2%), with a cutoff of 420 eV. Its points began at r²SCAN+rVV10's, and it had no search of its own for other sites or paths.", "search": "The learned potential PET-MAD-S v1.6.0 and then PET-OMat-S v1.0.0, corrected to this case's 19 r²SCAN+rVV10 points, proposed the structures. From 10 unlike places it found 4 sites and traced 5 paths between sites. Exchange with the surface's atoms isn't covered. Every energy here is DFT's, but which sites a saddle joins, and the stability of each point in other directions, rest on that corrected potential.", "left_out": "The energies have no zero-point or thermal part, and no spin–orbit coupling. The cell is neutral, and the surface has no defects but those named."}, "known_errors": ["No measurement on a strained, capped, alloyed or partly covered metal was compared. Against 87 measured barriers on flat faces, mostly of metals, r²SCAN+rVV10's median error is 26% (0.08 eV), more often too high than too low, which misses our mark of 20%. Between cases that share an adatom or a substrate and differ by over 0.1 eV, it has the right order in 169 of 186 pairs, with a mean error of 47% of the mean difference. The measurements have errors too, and those of different laboratories sometimes differ severalfold. On the 67 that all three have, the median errors are 25% in r²SCAN+rVV10, 26% in PBEsol and 19% in RPBE.", "Against 26 measured adsorption energies of metal atoms, nearly all on metals, r²SCAN+rVV10's median error is 26% (0.53 eV; always guessing the measured median gives 15%), and it binds too strongly in 21. That misses our mark of 10%.", "A harder search from other starts, begun on another potential, was made for 24 random cases of this sort. It changed none of 31 barriers by over 0.03 eV, and 2 more had a value in only one of the searches. Rearranged structures are only met by chance, and it met one over 0.1 eV below the usual search's lowest in 1 of those cases. In one its lowest site was 1.6 eV (20%) higher.", "In 15 random cases on flat metals, two more layers with a finer k-mesh and more vacuum changed barriers by a mean of 0.01 eV (2% of their mean size) and at most 0.03 eV, and adsorption energies by a mean of 0.04 eV (1% or less of their mean size) and at most 0.14 eV. In 1 case the larger cell gave no barrier. In one more the two cells' lowest sites were unlike structures, 2.8 eV apart.", "In 11 random cases on flat metals, a wider cell changed barriers by a mean of 0.01 eV (3% of their mean size) and at most 0.07 eV, and adsorption energies by a mean of 0.04 eV (1% of their mean size) and at most 0.11 eV. In one more the two cells' lowest sites were unlike structures, 1.1 eV apart."], "meanings": "An adsorption energy is from the clean slab and the free atom, and is negative where the atom binds. A barrier for hopping is the highest saddle on the lowest route that was found from the adatom's lowest site to a copy of it, less that site's energy. A structure counts as rearranged, and not as a site, if an atom of the slab has left its place, or if the adatom lies over 2 Å below where it would touch the slab from above (by covalent radii). The capping I isn't counted in that height, so a site may lie between the caps or under them. At a site the I may have moved to the next hollow, but not off the slab.", "energies_eV": {"barrier for hopping, in the easiest direction": {"r²SCAN+rVV10": 0.663, "PBEsol": 0.925, "RPBE": 0.726}, "adsorption energy": {"r²SCAN+rVV10": -4.095, "PBEsol": -4.913, "RPBE": -3.429}}, "agreement_between_methods": ["The barrier for hopping spans 0.262 eV among these 3 methods, or 34% of their mean size.", "The adsorption energy spans 1.484 eV among these 3 methods, or 36% of their mean size.", "They agree on the sign of each energy that more than one of them gives."], "rates_per_second": {"about": "At 25, 100, 250 and 400 °C, for crossing one copy of that saddle from the site that its barrier counts from, by transition-state theory with no tunnelling or recrossing. Every method takes r²SCAN+rVV10's prefactors, which treat the adatom alone, on a held slab, as a quantum harmonic oscillator. The prefactors haven't been checked against measurements, and an error of 0.1 eV in a barrier changes a rate 49-fold at 25 °C and 5.6-fold at 400 °C.", "hopping, in the easiest direction": {"prefactor": "3.8e12, 3.8e12, 3.8e12, 3.8e12 (from vibrations of 3.4, 4.4 and 4.4 THz at the site, and 3.8 and 4.6 THz across the saddle)", "r²SCAN+rVV10": "2.4e1, 4.2e3, 1.6e6, 4.1e7", "PBEsol": "8.8e-4, 1.2e0, 4.6e3, 4.5e5", "RPBE": "2.0e0, 5.9e2, 3.8e5, 1.4e7", "fastest_over_slowest": "2.7e4, 3.5e3, 3.3e2, 92"}}, "routes_in_r²SCAN+rVV10": {"barrier for hopping, in the easiest direction": "Routes of this height span the whole plane. On the corrected potential one of them has 3 moves, of 2.5, 0.0 and 2.5 Å, and advances by (-5.0, 0.0) Å. A move of under 0.3 Å is the surface's own rearrangement, such as a dimer's flip."}, "sites_and_saddles_in_r²SCAN+rVV10": {"lowest site": {"place": "a fourfold hollow", "nearest_neighbours_A": "4 Cu at 2.51, 2 I at 2.77", "height_over_the_clean_slab's_outermost_atom_A": -0.35, "most_displaced_atom_of_the_slab": "I, by 0.29 Å", "adatom's_Bader_charge_e": 0.07, "adatom's_Hirshfeld_moment_muB": 1.82, "cell's_moment_muB": 1.97, "change_in_the_work_function_eV": -0.02, "atoms_around_the_adatom_A": "Ru 0.00 0.00 0.00; Cu -1.30 1.26 -1.73; Cu -1.30 -1.26 -1.73; Cu 1.32 -1.26 -1.73; Cu 1.32 1.26 -1.73; I 0.01 -2.71 0.56; I 0.01 2.71 0.56; Cu 0.01 0.00 -3.46"}, "saddle of the hop": {"energy_over_the_lowest_site_eV": 0.663, "place": "a bridge", "nearest_neighbours_A": "1 Cu at 2.43, 1 Cu at 2.44, 2 I at 2.81", "height_over_the_clean_slab's_outermost_atom_A": -0.15, "most_displaced_atom_of_the_slab": "I, by 0.20 Å", "adatom's_Bader_charge_e": 0.23, "adatom's_Hirshfeld_moment_muB": 2.36, "cell's_moment_muB": 2.63, "change_in_the_work_function_eV": -0.12, "adatom's_rough_share_of_the_motion_along_the_path": 0.82, "atoms_around_the_adatom_A": "Ru 0.00 0.00 0.00; Cu -1.29 0.01 -2.06; Cu 1.30 0.01 -2.06; I 2.47 1.29 0.34; I -2.48 1.29 0.34; Cu -1.23 -2.43 -1.80; Cu 1.23 -2.43 -1.80; Cu -1.24 2.51 -1.85; Cu 1.25 2.51 -1.85; Cu 0.00 -1.30 -3.66; Cu 0.00 1.31 -3.69"}, "other site 1": {"energy_over_the_lowest_site_eV": 0.211, "nearest_neighbours_A": "2 Cu at 2.53, 2 Cu at 2.58, 2 I at 2.77", "height_over_the_clean_slab's_outermost_atom_A": -0.24, "most_displaced_atom_of_the_slab": "I, by 0.91 Å, with its neighbours 1 Cu at 2.59, 1 Ru at 2.77, 1 Cu at 3.00 Å", "adatom's_Bader_charge_e": 0.18, "adatom's_Hirshfeld_moment_muB": 1.86, "cell's_moment_muB": 2.11, "change_in_the_work_function_eV": 0.03, "atoms_around_the_adatom_A": "Ru 0.00 0.00 0.00; Cu 1.26 1.26 -1.80; Cu -1.26 -1.26 -1.80; Cu 1.27 -1.27 -1.85; Cu -1.27 1.26 -1.85; I 1.89 -1.95 0.56; I -1.87 1.97 0.56; I 2.51 2.49 0.27; I -2.51 -2.49 0.27; Cu 0.00 0.00 -3.55"}}, "clean_surface": {"work_function_eV": {"r²SCAN+rVV10": 4.48, "PBEsol": 4.35, "RPBE": 4.41}}, "free_atom": {"moment_muB": {"r²SCAN+rVV10": 4.0, "PBEsol": 4.0, "RPBE": 4.0}}, "run_times": ["r²SCAN+rVV10 relaxation of a bulk metal in the DFT code (1 atoms): 8 s on 8 vCPUs (AMD EPYC).", "r²SCAN+rVV10 relaxation of a clean slab (84 atoms): 448 s on 16 vCPUs (AMD EPYC).", "search for sites and paths on the learned potential PET-MAD-S v1.6.0 (85 atoms): 172 s on 8 vCPUs (AMD EPYC).", "r²SCAN+rVV10 single points that steer the search in the DFT code, 7 runs (85 atoms): 159 to 307 s each on 16 vCPUs (AMD EPYC, Intel Xeon).", "search for sites and paths on the learned potential PET-OMat-S v1.0.0, corrected to the DFT points so far, 4 runs (85 atoms): 221 to 678 s each on 8 vCPUs (AMD EPYC, Intel Xeon).", "r²SCAN+rVV10 points that settle a minimum, and its search for lower states, in the DFT code, 2 runs (85 atoms): 433 to 982 s each on 16 vCPUs (AMD EPYC, AMD EPYC 9755).", "r²SCAN+rVV10 points that settle a saddle, and its search for lower states, in the DFT code (85 atoms): 833 s on 16 vCPUs (Intel Xeon).", "r²SCAN+rVV10 single point of a clean slab, with the search for lower states, in the DFT code (84 atoms): 641 s on 16 vCPUs (AMD EPYC).", "r²SCAN+rVV10 states of a free atom in the DFT code (1 atoms): 40 s on 8 vCPUs (AMD EPYC).", "r²SCAN+rVV10 single points for the adatom's vibrations in the DFT code, 2 runs (85 atoms): 765 to 794 s each on 16 vCPUs (AMD EPYC).", "PBEsol relaxation of a bulk metal in the DFT code (1 atoms): 7 s on 8 vCPUs (AMD EPYC).", "PBEsol relaxation of a clean slab, 2 runs (84 atoms): 28 to 362 s each on 16 vCPUs (AMD EPYC).", "PBEsol single point of a clean slab, with the search for lower states, in the DFT code (84 atoms): 320 s on 16 vCPUs (AMD EPYC).", "PBEsol states of a free atom in the DFT code (1 atoms): 14 s on 8 vCPUs (AMD EPYC).", "PBEsol points that settle a minimum, and its search for lower states, in the DFT code, 2 runs (85 atoms): 347 to 357 s each on 16 vCPUs (AMD EPYC).", "PBEsol points that settle a saddle, and its search for lower states, in the DFT code (85 atoms): 653 s on 16 vCPUs (Intel Xeon).", "RPBE relaxation of a bulk metal in the DFT code (1 atoms): 6 s on 8 vCPUs (AMD EPYC).", "RPBE relaxation of a clean slab, 2 runs (84 atoms): 30 to 479 s each on 16 vCPUs (AMD EPYC).", "RPBE single point of a clean slab, with the search for lower states, in the DFT code (84 atoms): 320 s on 16 vCPUs (AMD EPYC).", "RPBE states of a free atom in the DFT code (1 atoms): 16 s on 8 vCPUs (AMD EPYC).", "RPBE points that settle a minimum, and its search for lower states, in the DFT code, 2 runs (85 atoms): 312 to 469 s each on 16 vCPUs (AMD EPYC).", "RPBE points that settle a saddle, and its search for lower states, in the DFT code (85 atoms): 2,928 s on 16 vCPUs (Intel Xeon)."]}